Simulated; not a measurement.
{"formula": "YP3O9", "space_group": "P2_1/m", "property": "large polarons", "method": {"name": "r²SCAN, by Fröhlich's model and Feynman's solution of it, from the band masses, the Born charges and the vibrations at Γ", "program": "dft", "known_error": "In our tests on six simple semiconductors and halides, the electrons' coupling lay within 20% of the value that follows from measurements in five (listed by Devreese, arXiv:cond-mat/0004497) and was half of it in CuCl (whose measured phonon we took from memory), and holes, edges of d or f bands and compounds of Pb, Bi or Po weren't tested."}, "notes": ["Masses are in electron masses, at the polar phonons' energy from each band edge, and α is the Fröhlich coupling. The model leaves out short-range forces, which can trap a carrier whatever its α.", "Here k is in the reciprocal vectors of the cell that is given.", "The remaining notes are on the crystal's structure and ground state.", "The gap in r²SCAN is typically 20 to 30% too narrow, by our tests."], "structure": {"cell": {"a": 7.008, "b": 9.714, "c": 11.047, "beta": 91.86}, "sites": [["Y", "2e", 0.1731, 0.25, 0.4633], ["Y", "2e", 0.3117, 0.25, 0.9815], ["P", "2e", 0.6851, 0.25, 0.3727], ["P", "2e", 0.8224, 0.25, 0.8949], ["P", "4f", 0.2663, 0.0102, 0.2326], ["P", "4f", 0.3271, 0.0339, 0.716], ["O", "2e", 0.4904, 0.25, 0.4228], ["O", "2e", 0.626, 0.25, 0.9424], ["O", "2e", 0.8524, 0.25, 0.4595], ["O", "2e", 0.989, 0.25, 0.9816], ["O", "4f", 0.1492, 0.0864, 0.32], ["O", "4f", 0.151, 0.6251, 0.1974], ["O", "4f", 0.2292, 0.0911, 0.6057], ["O", "4f", 0.2804, 0.0902, 0.8363], ["O", "4f", 0.2959, 0.6279, 0.723], ["O", "4f", 0.3279, 0.0839, 0.122], ["O", "4f", 0.449, 0.5503, 0.3052]], "relaxed_in": "r²SCAN", "starting_structure": "a measured one from the Crystallography Open Database"}, "values": {"electron_frohlich_coupling": 2.53, "electron_polaron_binding_meV": 184, "electron_polaron_mass_m_e": 0.92, "hole_frohlich_coupling": null, "hole_polaron_binding_meV": null, "hole_polaron_mass_m_e": null, "mean_longitudinal_polar_phonon_meV": 70}, "ground_state": {"method": "r²SCAN", "program": "dft", "energy_above_hull_meV_per_atom": 0, "magnetic_order": "none"}, "notes_on_the_results": {"notes": ["ε∞ is 2.44 and ε₀ is 5.56, and 1/ε∞ − 1/ε₀, as a mean over directions, is 0.229. The longitudinal polar modes that screen most lie between 29 and 164 meV. One mean stands for them only roughly.", "Electrons, at Γ: the conductivity mass is 0.56, and α uses ⟨√m⟩² = 0.56. Summed over the polar modes, α is 2.53, and with a mean phonon of 70 meV the length √(ħ/2mω) is 9.9 Å. The polaron is bound by 184 meV, and its mass is 0.92.", "Holes, at the zone-boundary point k = (0.5, 0, 0): their bands are flat in some direction, so they have no mass, and the model doesn't apply."]}, "run_times": {"this_property": ["r²SCAN DFPT Γ-point phonons, permittivity and Born charges with their ground state (52 atoms, 12 k-points, further k-points of its own for the field's response): 3.5 min on 16 vCPUs (AMD EPYC).", "r²SCAN single point with band energies, 2 runs (52 atoms, 12 k-points, bands at 105 k-points): 67 to 68 s each on 16 vCPUs (AMD EPYC).", "Together these used 91 vCPU-minutes."]}}